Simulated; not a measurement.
{"formula": "Li3DySb2", "space_group": "P-3m1", "property": "plasma frequency and Fermi velocity", "method": {"name": "r²SCAN", "program": "Our DFT code and BoltzTraP2 26.3.1", "known_error": "In our tests on 28 metals, its plasma frequencies missed the measured ones by 13% in the median and were mostly too high, most of all in the magnets Fe and FeSn, at 1.7 and 2.6 times the measured."}, "notes": ["The remaining notes are on the crystal's structure and ground state.", "Dy is calculated as trivalent, with its 4f electrons held in the core, so their moment and levels are left out. Its PAW file is pslibrary's, regenerated with an added f projector that was set by agreement with VASP.", "The ground state's values with spin–orbit coupling are our DFT code's without it, plus the changes that VASP finds in r²SCAN, since our DFT code can't add it with our PAW files that hold 4f electrons in the core."], "caution": "Some of these results are doubtful; see the notes after them.", "values": {"plasma_frequency_eV": null, "rms_fermi_velocity_1e5_m_per_s": null, "resistivity_times_mean_free_path_1e-16_ohm_m2": null}, "structure": {"cell": {"a": 4.527, "c": 7.172}, "sites": [["Li", "1a", 0, 0, 0], ["Li", "2d", "1/3", "2/3", 0.1475], ["Dy", "1b", 0, 0, 0.5], ["Sb", "2d", "1/3", "2/3", 0.7479]], "relaxed_in": "r²SCAN", "starting_structure": "a calculated one from the Materials Project"}, "ground_state": {"method": "r²SCAN", "program": "our DFT code", "energy_above_hull_meV_per_atom": 0, "magnetic_order_without_4f_moments": "none"}, "notes_on_the_results": {"notes": ["BoltzTraP2 interpolated the bands from 1410 irreducible k-points. The sums over the Fermi surface are at 300 K, without spin–orbit coupling. The plasma frequency is Drude's, unscreened. All electrons are taken to have one mean free path λ, which isn't calculated. Correlations that make electrons heavier are left out. The figures below failed a check, so they are only a guide, and aren't given as values.", "The plasma frequency is 0.21 eV in the ab plane and 0.33 along c, with a root mean square of 0.25. The root-mean-square velocity is 2.46 × 10⁵ m/s.", "The resistivity times λ is 2600 × 10⁻¹⁶ Ω m² in the ab plane and 1400 along c, with a harmonic mean of 2100. A product of over 999 isn't given as a value, since it is only rough, and the k-mesh's noise can make it far too low.", "With under 0.02 states per eV and atom at the Fermi level the sums are unsure, since the k-meshes may miss or misjudge such small pockets of carriers. The valence and conduction bands overlap by next to nothing, if at all, so the number of carriers depends strongly on the temperature.", "The remaining notes are on the crystal's structure and ground state.", "The ground state's bands, in r²SCAN, touch or overlap only slightly, and that functional can close a real gap."]}, "run_times": {"this_property": ["Our DFT code, r²SCAN single point with band energies, 2 runs (6 atoms, 450 k-points): 11 s (bands at 80 k-points) and 16 s (bands at 211 k-points) on 4 vCPUs (AMD EPYC).", "Our DFT code, r²SCAN single point with band energies, 5 runs (6 atoms, 450 k-points): from 5 s (bands at 320 k-points) to 8 s (bands at 1,410 k-points) on 16 vCPUs (AMD EPYC), summing to 32 s.", "BoltzTraP2, band interpolation and Boltzmann transport, 4 runs (6 atoms, 4 bands): from 3 s (80 irreducible k-points) to 14 s (1,410 irreducible k-points) on 4 vCPUs (AMD EPYC), summing to 25 s.", "Together these used 12 vCPU-minutes."]}}